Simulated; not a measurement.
{"material": "Hg₀.₂₅Mg₀.₇₅Te/InSb on Hg₀.₂₅Mg₀.₇₅Te(110)", "family": "junctions between semiconductors of different families", "design": {"substrate": "Hg0.25Mg0.75Te", "face": "110", "first": "Hg0.25Mg0.75Te", "second": "InSb"}, "junction": "Hg₀.₂₅Mg₀.₇₅Te/InSb on Hg₀.₂₅Mg₀.₇₅Te(110)", "substrate": "Hg0.25Mg0.75Te", "face": "110", "method": "VASP. Each layer is strained to the substrate's lattice and relaxed in r²SCAN+rVV10. Its band edges are HSE06's, plus the shift that spin–orbit coupling gives the valence edge in r²SCAN. A superlattice of the two, relaxed in r²SCAN, lines them up. An alloy's conduction edge is the centre of its lowest unfolded valley. Its valence edge comes from the centre of its cell's three top levels, split again by the standard three-band formula, with its parents' calculated splitting under this strain and the cell's own strength of spin–orbit coupling.", "check_against_measurements": {"summary": "Against 14 measured junctions between families, the barrier for holes missed by 0.38 eV on average and by up to 0.75. Ten have germanium or its tin alloy as one side, six of them from one laboratory, and all ten steps came out too large in size. Only two join a III–V to a II–VI, and both came out about 0.2 eV too small. The other two, with silicon and copper chloride, came out 0.6 eV too small, and silicon-rich layers were left out of these rules after that was seen. Ten were measured on (001), where the offset depends on the interface's make-up, and all were calculated on (110). Barriers for electrons missed by 0.34 on average, their changes were no better than predicting none, and the gaps weren't scored.", "properties": {"barrier for holes": {"bar": "missed, with values 0.38 eV off on average against a bar of 0.34, though its error in a change is 0.17 where predicting no change has 0.49", "least_change_taken_as_resolved": "0.65 eV"}}, "failed": {"barrier for electrons": "an error in a change of 0.34 eV, against a bar of 0.17 and 0.33 for predicting no change"}}, "limits": "The atoms are at rest and the interfaces abrupt. Each layer is taken as coherent and uniform, whether or not it could be grown so. This method's gaps are mostly too small, by up to about 0.3 eV in cubic III–V compounds, 0.5 in cubic II–VI ones and 0.9 in ZnO, so it can close a narrow gap that is really open. Real interfaces between families mix and dope each other, which is left out. Against the centre of the top levels in cells of 256 atoms, in r²SCAN without spin–orbit coupling, an alloy's valence edge was mostly within 0.04 eV, but up to 0.12 too low in alloys of very unlike anions, whose highest, partly localised level lay up to 0.18 above it. The small cell also mixes the valleys, so the conduction edge can lie 0.3 eV above the cell's lowest level, and is then uncertain by about 0.1.", "definition": "A barrier is the step in energy that a carrier meets in passing from the first layer into the second, as the mean of the superlattice's two interfaces. For electrons it is the second layer's conduction edge less the first's, and for holes the first layer's valence edge less the second's.", "barriers_eV": {"HSE06": {"electrons": -0.541, "holes": -1.202}, "HSE06 with spin–orbit coupling": {"electrons": -0.541, "holes": -1.196}}, "alignment_as_calculated": "of type I, with both carriers in the second layer, though its smaller barrier is near enough to zero for the method's error to change the type", "first_layer": {"material": "Hg0.25Mg0.75Te", "cell": "one special quasirandom structure of 32 atoms", "unstrained_a_by_Vegards_law_A": 6.473, "mean_strain_in_plane_percent": 0.0, "strain_along_growth_axis_percent": -0.05, "mean_tensile_stress_in_plane_GPa": -0.0, "mean_bond_lengths_A": {"Hg–Te": 2.838, "Mg–Te": 2.791}, "band_gap_eV": {"HSE06": 2.08, "HSE06 with spin–orbit coupling": 1.845}, "HSE06_valleys_above_conduction_edge_eV": {"Γ": [0.0], "X": [1.13, 1.11, 1.14], "L": [1.14, 1.14, 1.13, 1.12], "Δ": [1.24, 1.22, 1.24]}, "splitting_of_top_two_valence_bands_from_its_parents_under_this_strain_eV": 0.0, "small_cells_own_highest_level_above_the_valence_edge_eV": 0.033, "structure_before_relaxing": {"cell_A": [[9.154, 0.0, 0.0], [0.0, 12.946, 0.0], [0.0, 0.0, 9.154]], "symbols": ["Hg", "Te", "Hg", "Te", "Mg", "Te", "Mg", "Te", "Mg", "Te", "Hg", "Te", "Mg", "Te", "Mg", "Te", "Mg", "Te", "Hg", "Te", "Mg", "Te", "Mg", "Te", "Mg", "Te", "Mg", "Te", "Mg", "Te", "Mg", "Te"], "positions_A": [[0.0, 0.0, 1.144], [0.0, 1.618, 3.433], [2.289, 3.236, 3.433], [2.289, 4.855, 1.144], [0.0, 0.0, 5.721], [0.0, 1.618, 8.01], [2.289, 3.236, 8.01], [2.289, 4.855, 5.721], [0.0, 6.473, 1.144], [0.0, 8.091, 3.433], [2.289, 9.71, 3.433], [2.289, 11.328, 1.144], [0.0, 6.473, 5.721], [0.0, 8.091, 8.01], [2.289, 9.71, 8.01], [2.289, 11.328, 5.721], [4.577, 0.0, 1.144], [4.577, 1.618, 3.433], [6.866, 3.236, 3.433], [6.866, 4.855, 1.144], [4.577, 0.0, 5.721], [4.577, 1.618, 8.01], [6.866, 3.236, 8.01], [6.866, 4.855, 5.721], [4.577, 6.473, 1.144], [4.577, 8.091, 3.433], [6.866, 9.71, 3.433], [6.866, 11.328, 1.144], [4.577, 6.473, 5.721], [4.577, 8.091, 8.01], [6.866, 9.71, 8.01], [6.866, 11.328, 5.721]]}, "structure_after_relaxing": {"cell_A": [[9.154, 0.0, 0.0], [0.0, 12.946, 0.0], [0.0, 0.0, 9.15]], "symbols": ["Hg", "Te", "Hg", "Te", "Mg", "Te", "Mg", "Te", "Mg", "Te", "Hg", "Te", "Mg", "Te", "Mg", "Te", "Mg", "Te", "Hg", "Te", "Mg", "Te", "Mg", "Te", "Mg", "Te", "Mg", "Te", "Mg", "Te", "Mg", "Te"], "positions_A": [[-0.007, -0.014, 1.123], [0.001, 1.599, 3.447], [2.293, 3.259, 3.432], [2.289, 4.884, 1.104], [-0.003, -0.013, 5.722], [-0.001, 1.645, 7.96], [2.292, 3.227, 8.006], [2.289, 4.888, 5.761], [0.0, 6.476, 1.14], [-0.039, 8.063, 3.432], [2.292, 9.69, 3.446], [2.322, 11.318, 1.12], [0.0, 6.479, 5.722], [-0.001, 8.097, 8.008], [2.288, 9.696, 8.005], [2.29, 11.349, 5.757], [4.58, 0.01, 1.14], [4.577, 1.579, 3.436], [6.863, 3.257, 3.434], [6.866, 4.88, 1.104], [4.58, -0.005, 5.726], [4.577, 1.618, 8.006], [6.863, 3.227, 8.006], [6.865, 4.886, 5.762], [4.577, 6.476, 1.141], [4.622, 8.058, 3.434], [6.867, 9.717, 3.434], [6.821, 11.297, 1.14], [4.577, 6.477, 5.723], [4.578, 8.094, 8.007], [6.866, 9.704, 8.002], [6.865, 11.325, 5.719]]}}, "second_layer": {"material": "InSb", "cell": "four atoms", "unstrained_a_by_Vegards_law_A": 6.527, "mean_strain_in_plane_percent": -0.83, "strain_along_growth_axis_percent": 0.58, "mean_tensile_stress_in_plane_GPa": -0.7, "mean_bond_lengths_A": {"In–Sb": 2.816}, "band_gap_eV": {"HSE06": 0.338, "HSE06 with spin–orbit coupling": 0.109}, "HSE06_valleys_above_conduction_edge_eV": {"Γ": [0.0], "L": [0.76, 0.76, 0.63, 0.63], "Δ": [1.36, 1.36, 1.29], "X": [1.48, 1.48, 1.34]}, "r2SCAN_splitting_of_top_two_valence_bands_eV": 0.061, "structure_before_relaxing": {"cell_A": [[4.577, 0.0, 0.0], [0.0, 6.473, 0.0], [0.0, 0.0, 4.638]], "symbols": ["In", "Sb", "In", "Sb"], "positions_A": [[0.0, 0.0, 1.16], [0.0, 1.618, 3.479], [2.289, 3.236, 3.479], [2.289, 4.855, 1.16]]}, "structure_after_relaxing": {"cell_A": [[4.577, 0.0, 0.0], [0.0, 6.473, 0.0], [0.0, 0.0, 4.642]], "symbols": ["In", "Sb", "In", "Sb"], "positions_A": [[-0.0, 0.008, 1.16], [0.0, 1.61, 3.481], [2.289, 3.244, 3.481], [2.289, 4.847, 1.16]]}}, "superlattice_before_relaxing": {"cell_A": [[9.154, 0.0, 0.0], [0.0, 12.946, 0.0], [0.0, 0.0, 36.868]], "symbols": ["Hg", "Te", "Hg", "Te", "Mg", "Te", "Mg", "Te", "Mg", "Te", "Hg", "Te", "Mg", "Te", "Mg", "Te", "Mg", "Te", "Hg", "Te", "Mg", "Te", "Mg", "Te", "Mg", "Te", "Mg", "Te", "Mg", "Te", "Mg", "Te", "Hg", "Te", "Hg", "Te", "Mg", "Te", "Mg", "Te", "Mg", "Te", "Hg", "Te", "Mg", "Te", "Mg", "Te", "Mg", "Te", "Hg", "Te", "Mg", "Te", "Mg", "Te", "Mg", "Te", "Mg", "Te", "Mg", "Te", "Mg", "Te", "In", "Sb", "In", "Sb", "In", "Sb", "In", "Sb", "In", "Sb", "In", "Sb", "In", "Sb", "In", "Sb", "In", "Sb", "In", "Sb", "In", "Sb", "In", "Sb", "In", "Sb", "In", "Sb", "In", "Sb", "In", "Sb", "In", "Sb", "In", "Sb", "In", "Sb", "In", "Sb", "In", "Sb", "In", "Sb", "In", "Sb", "In", "Sb", "In", "Sb", "In", "Sb", "In", "Sb", "In", "Sb", "In", "Sb", "In", "Sb", "In", "Sb", "In", "Sb"], "positions_A": [[9.147, 12.932, 1.123], [0.001, 1.599, 3.447], [2.293, 3.259, 3.432], [2.289, 4.884, 1.104], [9.151, 12.933, 5.722], [9.153, 1.645, 7.96], [2.292, 3.227, 8.006], [2.289, 4.888, 5.761], [0.0, 6.476, 1.14], [9.115, 8.063, 3.432], [2.292, 9.69, 3.446], [2.322, 11.318, 1.12], [0.0, 6.479, 5.722], [9.153, 8.097, 8.008], [2.288, 9.696, 8.005], [2.29, 11.349, 5.757], [4.58, 0.01, 1.14], [4.577, 1.579, 3.436], [6.863, 3.257, 3.434], [6.866, 4.88, 1.104], [4.58, 12.941, 5.726], [4.577, 1.618, 8.006], [6.863, 3.227, 8.006], [6.865, 4.886, 5.762], [4.577, 6.476, 1.141], [4.622, 8.058, 3.434], [6.867, 9.717, 3.434], [6.821, 11.297, 1.14], [4.577, 6.477, 5.723], [4.578, 8.094, 8.007], [6.866, 9.704, 8.002], [6.865, 11.325, 5.719], [9.147, 12.932, 10.273], [0.001, 1.599, 12.597], [2.293, 3.259, 12.582], [2.289, 4.884, 10.254], [9.151, 12.933, 14.872], [9.153, 1.645, 17.11], [2.292, 3.227, 17.156], [2.289, 4.888, 14.911], [0.0, 6.476, 10.29], [9.115, 8.063, 12.582], [2.292, 9.69, 12.596], [2.322, 11.318, 10.27], [0.0, 6.479, 14.872], [9.153, 8.097, 17.158], [2.288, 9.696, 17.155], [2.29, 11.349, 14.907], [4.58, 0.01, 10.29], [4.577, 1.579, 12.586], [6.863, 3.257, 12.584], [6.866, 4.88, 10.254], [4.58, 12.941, 14.876], [4.577, 1.618, 17.156], [6.863, 3.227, 17.155], [6.865, 4.886, 14.912], [4.577, 6.476, 10.291], [4.622, 8.058, 12.584], [6.867, 9.717, 12.584], [6.821, 11.297, 10.29], [4.577, 6.477, 14.873], [4.578, 8.094, 17.157], [6.866, 9.704, 17.152], [6.865, 11.325, 14.869], [0.0, 0.008, 19.46], [0.0, 1.61, 21.781], [2.289, 3.244, 21.781], [2.289, 4.847, 19.46], [0.0, 0.008, 24.102], [0.0, 1.61, 26.423], [2.289, 3.244, 26.423], [2.289, 4.847, 24.102], [0.0, 0.008, 28.744], [0.0, 1.61, 31.065], [2.289, 3.244, 31.065], [2.289, 4.847, 28.744], [0.0, 0.008, 33.386], [0.0, 1.61, 35.707], [2.289, 3.244, 35.707], [2.289, 4.847, 33.386], [0.0, 6.481, 19.46], [0.0, 8.083, 21.781], [2.289, 9.717, 21.781], [2.289, 11.32, 19.46], [0.0, 6.481, 24.102], [0.0, 8.083, 26.423], [2.289, 9.717, 26.423], [2.289, 11.32, 24.102], [0.0, 6.481, 28.744], [0.0, 8.083, 31.065], [2.289, 9.717, 31.065], [2.289, 11.32, 28.744], [0.0, 6.481, 33.386], [0.0, 8.083, 35.707], [2.289, 9.717, 35.707], [2.289, 11.32, 33.386], [4.577, 0.008, 19.46], [4.577, 1.61, 21.781], [6.866, 3.244, 21.781], [6.866, 4.847, 19.46], [4.577, 0.008, 24.102], [4.577, 1.61, 26.423], [6.866, 3.244, 26.423], [6.866, 4.847, 24.102], [4.577, 0.008, 28.744], [4.577, 1.61, 31.065], [6.866, 3.244, 31.065], [6.866, 4.847, 28.744], [4.577, 0.008, 33.386], [4.577, 1.61, 35.707], [6.866, 3.244, 35.707], [6.866, 4.847, 33.386], [4.577, 6.481, 19.46], [4.577, 8.083, 21.781], [6.866, 9.717, 21.781], [6.866, 11.32, 19.46], [4.577, 6.481, 24.102], [4.577, 8.083, 26.423], [6.866, 9.717, 26.423], [6.866, 11.32, 24.102], [4.577, 6.481, 28.744], [4.577, 8.083, 31.065], [6.866, 9.717, 31.065], [6.866, 11.32, 28.744], [4.577, 6.481, 33.386], [4.577, 8.083, 35.707], [6.866, 9.717, 35.707], [6.866, 11.32, 33.386]]}, "superlattice_after_relaxing": {"cell_A": [[9.154, 0.0, 0.0], [0.0, 12.946, 0.0], [0.0, 0.0, 36.868]], "symbols": ["Hg", "Te", "Hg", "Te", "Mg", "Te", "Mg", "Te", "Mg", "Te", "Hg", "Te", "Mg", "Te", "Mg", "Te", "Mg", "Te", "Hg", "Te", "Mg", "Te", "Mg", "Te", "Mg", "Te", "Mg", "Te", "Mg", "Te", "Mg", "Te", "Hg", "Te", "Hg", "Te", "Mg", "Te", "Mg", "Te", "Mg", "Te", "Hg", "Te", "Mg", "Te", "Mg", "Te", "Mg", "Te", "Hg", "Te", "Mg", "Te", "Mg", "Te", "Mg", "Te", "Mg", "Te", "Mg", "Te", "Mg", "Te", "In", "Sb", "In", "Sb", "In", "Sb", "In", "Sb", "In", "Sb", "In", "Sb", "In", "Sb", "In", "Sb", "In", "Sb", "In", "Sb", "In", "Sb", "In", "Sb", "In", "Sb", "In", "Sb", "In", "Sb", "In", "Sb", "In", "Sb", "In", "Sb", "In", "Sb", "In", "Sb", "In", "Sb", "In", "Sb", "In", "Sb", "In", "Sb", "In", "Sb", "In", "Sb", "In", "Sb", "In", "Sb", "In", "Sb", "In", "Sb", "In", "Sb", "In", "Sb"], "positions_A": [[9.142, 13.027, 0.959], [-0.002, 1.475, 3.476], [2.273, 3.133, 3.478], [2.289, 4.822, 1.165], [9.147, 12.831, 5.758], [9.151, 1.574, 7.972], [2.294, 3.147, 8.014], [2.292, 4.814, 5.779], [0.0, 6.42, 1.177], [9.117, 7.978, 3.482], [2.293, 9.611, 3.438], [2.284, 11.286, 1.144], [0.0, 6.393, 5.765], [9.148, 8.023, 8.028], [2.286, 9.601, 7.997], [2.293, 11.266, 5.768], [4.587, -0.081, 1.177], [4.576, 1.48, 3.48], [6.878, 3.134, 3.476], [6.863, 4.819, 1.161], [4.585, 12.852, 5.772], [4.576, 1.548, 8.023], [6.857, 3.147, 8.015], [6.863, 4.81, 5.78], [4.576, 6.424, 1.185], [4.631, 7.986, 3.481], [6.88, 9.634, 3.448], [6.862, 11.256, 1.175], [4.577, 6.398, 5.761], [4.58, 8.02, 8.028], [6.864, 9.623, 7.997], [6.862, 11.241, 5.728], [9.15, 12.858, 10.282], [0.001, 1.515, 12.618], [2.293, 3.179, 12.563], [2.29, 4.815, 10.247], [9.149, 12.832, 14.883], [9.155, 1.56, 17.129], [2.29, 3.166, 17.134], [2.291, 4.813, 14.891], [0.001, 6.402, 10.299], [9.119, 7.986, 12.589], [2.301, 9.615, 12.564], [2.331, 11.245, 10.247], [0.003, 6.389, 14.871], [9.153, 8.044, 17.133], [2.29, 9.642, 17.141], [2.293, 11.269, 14.882], [4.588, -0.062, 10.29], [4.577, 1.494, 12.594], [6.862, 3.179, 12.567], [6.867, 4.811, 10.248], [4.587, 12.846, 14.879], [4.579, 1.562, 17.13], [6.868, 3.165, 17.141], [6.868, 4.809, 14.897], [4.579, 6.402, 10.299], [4.631, 7.976, 12.595], [6.873, 9.638, 12.565], [6.821, 11.219, 10.279], [4.58, 6.386, 14.878], [4.581, 8.046, 17.136], [6.867, 9.655, 17.129], [6.865, 11.245, 14.836], [0.0, -0.016, 19.568], [0.0, 1.723, 21.775], [2.289, 3.368, 21.747], [2.289, 4.854, 19.364], [-0.001, 0.1, 24.083], [-0.001, 1.702, 26.406], [2.288, 3.336, 26.416], [2.288, 4.938, 24.092], [-0.002, 0.099, 28.726], [-0.002, 1.699, 31.048], [2.287, 3.336, 31.065], [2.286, 4.938, 28.741], [-0.003, 0.086, 33.362], [-0.006, 1.718, 35.655], [2.337, 3.262, 35.608], [2.289, 4.966, 33.372], [0.001, 6.457, 19.565], [0.001, 8.193, 21.777], [2.289, 9.838, 21.749], [2.289, 11.329, 19.369], [-0.0, 6.575, 24.09], [-0.001, 8.174, 26.417], [2.288, 9.809, 26.417], [2.288, 11.41, 24.093], [-0.001, 6.575, 28.744], [-0.002, 8.173, 31.071], [2.286, 9.812, 31.068], [2.286, 11.411, 28.741], [-0.003, 6.608, 33.422], [-0.002, 8.09, 35.803], [2.29, 9.689, 35.618], [2.297, 11.416, 33.392], [4.578, -0.017, 19.569], [4.577, 1.723, 21.778], [6.866, 3.368, 21.75], [6.867, 4.854, 19.368], [4.577, 0.101, 24.089], [4.577, 1.701, 26.416], [6.865, 3.336, 26.416], [6.865, 4.938, 24.093], [4.576, 0.098, 28.74], [4.575, 1.699, 31.065], [6.863, 3.337, 31.064], [6.865, 4.938, 28.74], [4.574, 0.133, 33.411], [4.572, 1.599, 35.808], [6.807, 3.263, 35.604], [6.857, 4.968, 33.369], [4.578, 6.456, 19.565], [4.577, 8.193, 21.776], [6.866, 9.837, 21.746], [6.867, 11.328, 19.367], [4.577, 6.575, 24.088], [4.576, 8.173, 26.415], [6.865, 9.809, 26.417], [6.865, 11.409, 24.091], [4.576, 6.572, 28.739], [4.575, 8.179, 31.058], [6.864, 9.813, 31.071], [6.865, 11.41, 28.743], [4.573, 6.615, 33.403], [4.574, 8.078, 35.797], [6.859, 9.688, 35.622], [6.851, 11.416, 33.397]]}, "run_times": ["r²SCAN+rVV10 relaxation of a strained layer in VASP, 2 runs (4 to 32 atoms): 142 to 4,433 s each on 16 vCPUs (AMD EPYC, Intel Xeon).", "r²SCAN and HSE06 levels of a strained layer in VASP, 2 runs (4 to 32 atoms): 246 to 1,702 s each on 16 vCPUs (AMD EPYC).", "r²SCAN levels of a strained layer, without and with spin–orbit coupling, in VASP, 2 runs (4 to 32 atoms): 90 to 1,192 s each on 16 vCPUs (Intel Xeon).", "r²SCAN relaxation of the superlattice in VASP (128 atoms): 4,305 s on 60 vCPUs (AMD EPYC)."]}